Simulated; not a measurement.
{"formula": "BaB2Se4", "space_group": "Cc", "property": "point defect", "of": {"defect": "K on Ba's site"}, "method": {"name": "r²SCAN+rVV10 supercell at one k-point, searched from several starting structures in PBEsol, corrected for its size, and set against HSE06's band edges", "program": "VASP 6.6.1, with our DFT code for the band edges and the permittivity, and pydefect 0.10.1 for the correction", "known_error": "Twenty-four acceptors' levels were 0.26 eV from measured ones on average, and mostly too deep, and localised holes were up to 0.8 eV too deep; formation energies were 0.5 eV off for Schottky and Frenkel pairs, nearly all in halides, and a like calculation of neutral oxygen vacancies was 0.8 eV off."}, "notes": ["Charges from +1 to −1 were calculated, in a supercell of 56 atoms whose images lie 11.7 Å apart. There, at one mean-value k-point, away from Γ, VASP relaxed ten defect structures with PBEsol, and then, with r²SCAN+rVV10, the best at each charge that the defect held. A relaxation stops, often at its first step in the second functional, once it is predicted to gain under 4 meV more in the first or 8 meV in the second, and that gain is counted. One that runs out of steps may have up to 50 meV left. The size correction (after Kumagai and Oba) uses a static permittivity of 9.0 to 10.7 by axis.", "The remaining notes are on the crystal's structure and ground state.", "The gap in r²SCAN+rVV10 is typically 20 to 30% too narrow, by our tests."], "caution": "Some of these results are doubtful; see the notes after them.", "values": {"host_band_gap_eV": 2.92, "stable_charges": [0, -1], "further_charges_may_be_stable": true, "transition_levels": [{"charges": "0/-1", "above_valence_band_eV": 0.56, "below_conduction_band_eV": 2.36, "kind": "hole localised at the defect"}], "formation_energy_with_fermi_level_at_valence_band_top_eV": {"0": 0.7, "-1": 1.26}, "formation_energy_with_fermi_level_in_mid_gap_eV": -0.2, "growth_for_these_energies": {"favours_the_defect": "most", "chemical_potentials_from_elements_at_0_K_eV": {"K": -2.55, "Ba": -4.88}, "in_equilibrium_with": ["solid BSe from our own calculations", "solid K₂B₂Se₇ from the Materials Project", "solid K₄B₉Se₉ from the Materials Project"]}, "unpaired_electrons": {"0": 1, "-1": 0}, "capture_of_a_carrier": {"charge_before": 0, "captures": "electron", "zero_phonon_line_eV": 2.36, "relaxation_energy_eV": 0.58, "mean_phonon_energy_meV": 36, "huang_rhys_factor": 16.2, "classical_barrier_to_nonradiative_capture_eV": 1.38, "emission_peak_if_radiative_eV": 1.78, "emission_width_at_300_K_eV": 0.44}}, "structure": {"cell": {"a": 6.927, "b": 16.517, "c": 6.38, "beta": 112.34}, "sites": [["Ba", "4a", 0, 0.1556, 0], ["B", "4a", 0.0821, 0.4798, 0.9101], ["B", "4a", 0.3109, 0.1352, 0.588], ["Se", "4a", 0.105, 0.2191, 0.5301], ["Se", "4a", 0.2712, 0.4854, 0.7311], ["Se", "4a", 0.3088, 0.0475, 0.7906], ["Se", "4a", 0.4904, 0.1399, 0.4133]], "relaxed_in": "r²SCAN+rVV10", "starting_structure": "a guess, made by putting other elements into another crystal's structure, and relaxing or resizing it with learned potentials"}, "ground_state": {"method": "r²SCAN+rVV10", "program": "our DFT code", "energy_above_hull_meV_per_atom": 0, "magnetic_order": "none"}, "notes_on_the_results": {"notes": ["Aligned by the mean electrostatic potential, HSE06's valence-band top lies 0.29 eV below r²SCAN+rVV10's, and its conduction-band bottom 0.24 eV above r²SCAN+rVV10's, whose gap is 2.39 eV with the supercell's settings. Unless it is said below, a deep level stays put while those edges move, so its depth changes by that edge's shift.", "At the level (0/−1) the hole is localised on a pair of Se that were 3.37 Å apart. Its energy is taken from the orbital that it empties, in the distorted cell with that orbital filled, since r²SCAN would spread it out, and moves with the valence-band top from r²SCAN to HSE06. It isn't known whether the defect can turn positive, since no starting structure put a second hole into the first one's distortion.", "At a charge of −1, it has 10 Se at 3.33 to 4.15 Å and 4 B at 3.57 to 4.05 Å, where Ba had 10 Se at 3.35 to 4.06 Å and 4 B at 3.56 to 4.00 Å. At a charge of 0 the defect has the localised hole. It is shared by two Se, which close from 3.37 to 3.08 Å and hold 37% and 31% of its orbital.", "At a charge of 0 the defect can capture an electron from the conduction-band bottom, which frees 2.36 eV. The atoms then move, by 5.0 amu^½ Å in mass-weighted distance, and give 0.58 eV to phonons, so the emission peaks at 1.78 eV. Of that relaxation, 0.15 eV is the correction for the cell's size, mostly for the ions' polarisation beyond it. The motion and its forces are only those within the cell. By the forces that set off that motion, the phonons' mean energy is 36 meV, and so the Huang–Rhys factor is 16. That makes the band 0.34 eV wide at half its height in the cold, and 0.44 eV at 300 K. The two states' parabolas cross 1.4 eV up, which is the classical barrier to capture without light. Any error in HSE06's gap passes into these energies. Stiff modes rule the phonons' mean energy, so the Huang–Rhys factor is a lower bound. In our tests in GaN, this method's emission peaks were 0.15 to 0.9 eV too low.", "These further numbers aren't settled. A state at a charge of +1 isn't counted, since this method can't put a further, loosely held hole on the same footing as the trapped first one. If it is counted, then by r²SCAN+rVV10's own states, at +1, 0 and −1, without the trapped one, (+1/−1) lies 0.38 eV above the valence-band top.", "With the Fermi level less than 1.66 eV below the conduction-band bottom its energy is below zero, so it would form until it had pushed the Fermi level back.", "Only the nearest neighbours are listed, so longer bonds may be left out. HSE06 often makes so wide a gap too narrow, by a few tenths of an eV or, in the widest, by over 2 eV, so levels may lie further from one edge or both than is given, and one just inside the true gap may be missed. The edges' error also passes into the formation energies of charged states, and of those with a shallow or localised carrier."]}, "run_times": {"this_property": ["Our DFT code, r²SCAN single point, 2 runs (14 atoms): 16 s (32 k-points) and 33 s (120 k-points) on 4 vCPUs (AMD EPYC).", "Our DFT code, r²SCAN single point with band energies (14 atoms, 32 k-points, bands at 80 k-points): 21 s on 16 vCPUs (AMD EPYC).", "Our DFT code, r²SCAN single point with band energies, 2 runs (14 atoms, 32 k-points): 22 s (bands at 15 k-points) and 26 s (bands at 25 k-points) on 4 vCPUs (AMD EPYC).", "Our DFT code, HSE06 single point with band energies (14 atoms, 32 k-points, bands at 3 k-points): 2.9 min on 16 vCPUs (AMD EPYC).", "Our DFT code, r²SCAN single point with band energies (14 atoms, 60 k-points, bands at 4 k-points): 22 s on 4 vCPUs (AMD EPYC).", "Our DFT code, r²SCAN DFPT Γ-point phonons, permittivity and Born charges with their ground state (14 atoms, 48 k-points, further k-points of its own for the field's response): 75 s on 16 vCPUs (AMD EPYC).", "pydefect, finite-size charge corrections, 20 runs: 2 to 3 s each on 4 vCPUs, summing to 44 s.", "Its runs, timed or not, include those on the perfect crystal, and any on an element, but not those behind its hull of competing phases."]}}